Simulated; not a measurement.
{"formula": "Ag2Au8Al", "space_group": "C2/m", "property": "relaxed structure and formation energy", "method": {"name": "r²SCAN", "program": "dft", "known_error": "On alloys and other crystals with few anions or none in our tests, it missed measured formation enthalpies by 0.05 eV per atom and volumes by 1.5% on average. Its competing phases and elements may have used any of our builds. Put on one zero, their energies agreed within 0.13 meV per atom in nine of ten, but about one magnetic run in fifty ended in another state."}, "notes": ["A learned potential took the relaxation's first steps, and DFT finished it. No distortion of lower symmetry was looked for, except any that an order of spins or orbitals brings, so the crystal may be unstable against one.", "The values with spin–orbit coupling rest on a further run, with no atom moved. All the others leave it out.", "The hull is built from a list of measured and predicted phases of these elements, in the same method. Most of those were relaxed by a learned potential and then loosely by DFT, which in a few left the potential's cell as it was.", "In our tests the cohesive energies of 22 transition metals missed by 0.4 eV per atom on average, and a compound carries its elements' errors in proportion.", "The states at the Fermi level are averaged over about 0.1 eV.", "A label such as Au1 counts that element's sites, in the structure's order.", "The formation energy is relative to fcc Ag, fcc Au and fcc Al.", "Our list of phases has no other structure of this formula, so none was compared."], "structure": {"cell": {"a": 14.744, "b": 4.138, "c": 6.441, "beta": 105.59}, "sites": [["Ag", "4i", 0.2768, 0, 0.3683], ["Au", "4i", 0.0893, 0, 0.4331], ["Au", "4i", 0.1782, 0, 0.9082], ["Au", "4i", 0.3642, 0, 0.826], ["Au", "4i", 0.4558, 0, 0.2698], ["Al", "2a", 0, 0, 0]], "relaxed_in": "r²SCAN", "before_relaxation": {"source": "a calculated one from the Alexandria database", "space_group": "C2/m", "cell": {"a": 14.706, "b": 4.203, "c": 6.585, "beta": 106.8}, "sites": [["Ag", "4i", 0.2764, 0, 0.3687], ["Au", "4i", 0.089, 0, 0.433], ["Au", "4i", 0.1786, 0, 0.9098], ["Au", "4i", 0.3655, 0, 0.8268], ["Au", "4i", 0.455, 0, 0.2721], ["Al", "2a", 0, 0, 0]]}}, "values": {"formation_energy_eV_per_atom": -0.111, "energy_above_hull_meV_per_atom": 22, "cohesive_energy_eV_per_atom": 3.45, "band_gap_eV": 0.0, "states_at_fermi_level_per_eV_per_atom": 0.27, "unenhanced_sommerfeld_coefficient_mJ_per_K2_per_mol_of_atoms": 0.63, "density_g_per_cm3": 15.95, "volume_Å3_per_atom": 17.21, "magnetic_order": "none", "formation_energy_with_spin_orbit_eV_per_atom": -0.114, "band_gap_with_spin_orbit_eV": 0.0, "states_at_fermi_level_with_spin_orbit_per_eV_per_atom": 0.28, "dimensions_of_bonding": 3, "is_polar": false, "nearest_neighbours_Å": {"Au–Al": 2.75, "Au–Au": 2.81, "Ag–Au": 2.88}, "neighbours": {"Ag": "10 Au at 2.88 to 2.96 Å and 2 Ag at 2.92 Å [cuboctahedron]", "Au1": "1 Al at 2.75 Å, 8 Au at 2.85 to 3.01 Å and 3 Ag (1 at 2.90 and 2 at 2.91 Å) [cuboctahedron]", "Au2": "1 Al at 2.84 Å, 8 Au at 2.86 to 2.99 Å and 3 Ag (2 at 2.92 and 1 at 2.93 Å) [cuboctahedron]", "Au3": "7 Au at 2.81 to 2.93 Å, 3 Ag (1 at 2.88 and 2 at 2.96 Å) and 2 Al at 2.89 Å [cuboctahedron]", "Au4": "9 Au at 2.81 to 3.01 Å, 1 Ag at 2.88 Å and 2 Al at 2.89 Å [cuboctahedron]", "Al": "12 Au (2 at 2.75, 2 at 2.84 and 8 at 2.89 Å) [cuboctahedron]"}, "lowest_mixture_of_other_formulas": [{"formula": "Au4Al", "space_group": "P2_13", "share_of_atoms": 0.455, "formation_energy_eV_per_atom": -0.212, "structure_is_from": "the Materials Project"}, {"formula": "Ag2Au3", "space_group": "P4/m", "share_of_atoms": 0.303, "formation_energy_eV_per_atom": -0.071, "structure_is_from": "OQMD"}, {"formula": "AgAu3", "space_group": "Pm-3m", "share_of_atoms": 0.242, "formation_energy_eV_per_atom": -0.06, "structure_is_from": "the Materials Project"}], "energy_above_that_mixture_meV_per_atom": 22}, "notes_on_the_results": {"notes": ["The relaxed crystal is itself among the listed phases, one from Alexandria.", "No lower state came from starting with parallel spins."]}, "run_times": {"relaxation_and_ground_state": ["The learned potential PET-MAD, first guess at the structure, which DFT may not use (11 atoms): 18 s on 4 vCPUs (AMD EPYC).", "r²SCAN single point, 5 runs (11 atoms): from 9 s (200 k-points, light settings) to 49 s (450 k-points) on 4 vCPUs, summing to 1.9 min.", "r²SCAN relaxation, 2 runs (11 atoms): 27 s (200 k-points, 6 steps) and 61 s (450 k-points, 4 steps) on 4 vCPUs (Intel Xeon 6975P-C).", "r²SCAN single point with band energies (11 atoms, 240 k-points, bands at 366 k-points): 50 s on 4 vCPUs (Intel Xeon 6975P-C).", "r²SCAN single point with density of states (11 atoms, 135 k-points, 1,080-point k-mesh for the density of states): 50 s on 4 vCPUs (Intel Xeon Platinum 8488C).", "r²SCAN+SOC single point with density of states (11 atoms, 135 k-points, 1,080-point k-mesh for the density of states): 55 s on 16 vCPUs (Intel Xeon Platinum 8375C).", "Together these used 36 vCPU-minutes."]}}